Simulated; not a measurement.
{"formula": "YbCu", "space_group": "Pnma", "property": "relaxed structure and formation energy", "method": {"name": "r²SCAN", "program": "our DFT code", "known_error": "On alloys and other crystals with few anions or none in our tests, it missed measured formation enthalpies by 0.05 eV per atom and volumes by 1.5% on average."}, "notes": ["A learned potential took the relaxation's first steps, and DFT finished it. No distortion of lower symmetry was looked for, except any that an order of spins or orbitals brings, so the crystal may be unstable against one.", "The hull is built from a list of measured and predicted phases of these elements, in the same method. Most of those were relaxed by a learned potential and then loosely by DFT, which in a few left the potential's cell as it was.", "In our tests the cohesive energies of 22 transition metals missed by 0.4 eV per atom on average, and a compound carries its elements' errors in proportion.", "The states at the Fermi level are averaged over about 0.1 eV.", "The formation energy is relative to fcc Yb and fcc Cu.", "The relaxed crystal is itself among the listed phases, one from the Materials Project.", "r²SCAN binds trivalent Yb too weakly, by about 0.6 eV for each Yb atom beyond its usual error, and divalent YbCl₂ by 0.4, in our tests against measurement. It also puts Yb's filled 4f levels too high, which narrows the gap of a compound of divalent Yb or closes it."], "caution": "Some of these results are doubtful; see the notes after them.", "structure": {"cell": {"a": 7.36, "b": 4.189, "c": 5.586}, "sites": [["Yb", "4c", 0.1798, 0.25, 0.1279], ["Cu", "4c", 0.0323, 0.25, 0.6142]], "relaxed_in": "r²SCAN", "before_relaxation": {"source": "a measured one from the Crystallography Open Database", "space_group": "Pnma", "cell": {"a": 7.565, "b": 4.255, "c": 5.767}, "sites": [["Yb", "4c", 0.1792, 0.25, 0.1273], ["Cu", "4c", 0.0313, 0.25, 0.6107]]}}, "values": {"formation_energy_eV_per_atom": -0.226, "energy_above_hull_meV_per_atom": 0, "cohesive_energy_eV_per_atom": 3.19, "band_gap_eV": 0.0, "states_at_fermi_level_per_eV_per_atom": 0.81, "unenhanced_sommerfeld_coefficient_mJ_per_K2_per_mol_of_atoms": 1.9, "density_g_per_cm3": 9.13, "volume_Å3_per_atom": 21.53, "magnetic_order": "none", "formation_energy_with_spin_orbit_eV_per_atom": -0.244, "band_gap_with_spin_orbit_eV": 0.0, "states_at_fermi_level_with_spin_orbit_per_eV_per_atom": null, "dimensions_of_bonding": 3, "is_polar": false, "nearest_neighbours_Å": {"Cu–Cu": 2.5, "Yb–Cu": 2.93}, "neighbours": {"Yb": "7 Cu (2 at 2.93, 4 at 2.98 and 1 at 3.07 Å) and 6 Yb (4 at 3.64 and 2 at 3.66 Å)", "Cu": "2 Cu at 2.50 Å (114° apart) and 7 Yb (2 at 2.93, 4 at 2.98 and 1 at 3.07 Å)"}, "lowest_mixture_of_other_formulas": [{"formula": "Yb3Cu2", "space_group": "P4/mbm", "share_of_atoms": 0.625, "formation_energy_eV_per_atom": -0.186, "structure_is_by_analogy": true}, {"formula": "YbCu2", "space_group": "Imma", "share_of_atoms": 0.375, "formation_energy_eV_per_atom": -0.219, "structure_is_from": "the Materials Project"}], "energy_above_that_mixture_meV_per_atom": -28}, "measured": ["Measured at an unlisted temperature: a = 7.565 Å, b = 4.255 Å and c = 5.767 Å (Belan et al., Zeitschrift für Kristallographie - New Crystal Structures 212, 508, 1997; COD 8103914). The relaxed volume is 7.2% smaller. In the measured cell, the relaxed fractional coordinates put every atom within 0.03 Å of its measured place.", "The measured valence of the f ion is 2.05, at room temperature, by x-ray absorption spectroscopy, on a polycrystal (Yamaoka et al., Physical Review B, 2024).", "Measured: volume 23.26 Å³/atom (diffraction).", "Measured: volume 23.21 Å³/atom (diffraction)."], "notes_on_the_results": {"notes": ["One structure of this formula that might lie lower, YbCu (a second form in space group Pnma, with 40 atoms in its primitive cell), went uncalculated, so the energy above the hull may be too low.", "The values with spin–orbit coupling rest on a further run, with no atom moved. All the others leave it out. In our tests on six compounds, our DFT code and VASP differed by 0.01 eV per atom on average in the coupling's effect on the formation energy. The states vary steeply with energy near the Fermi level, so their average can be far from the density at that level itself.", "Its volume ends 7% smaller than in the measured structure from which it began, which is beyond the usual error.", "Another structure of this formula, one built by analogy with a form of CaCu, in space group P2_1/m, lies 1 meV per atom above the crystal, which counts as a tie, and has nearly the same volume.", "No lower state came from starting with parallel or opposed spins."]}, "run_times": {"relaxation_and_ground_state": ["Our DFT code, r²SCAN single point, 10 runs (8 atoms): from 24 s (200 k-points, light settings) to 5.0 min (200 k-points, spin-polarised, light settings) on 4 vCPUs (Intel Xeon), summing to 19 min.", "Our DFT code, r²SCAN single point, 2 runs (16 atoms, 5×5×5 k-mesh, spin-polarised, light settings): 54 s to 2.4 min each on 16 vCPUs (Intel Xeon).", "Our DFT code, r²SCAN relaxation, 2 runs (8 atoms): 64 s (224 k-points, 4 steps) and 2.4 min (200 k-points, 9 steps) on 16 vCPUs (Intel Xeon).", "Our DFT code, r²SCAN single point with band energies (8 atoms, 280 k-points, bands at 246 k-points): 38 s on 16 vCPUs (AMD EPYC).", "Our DFT code, r²SCAN single point with density of states (8 atoms, 120 k-points, 960-point k-mesh for the density of states): 35 s on 4 vCPUs (AMD EPYC).", "Our DFT code, r²SCAN+SOC single point with density of states (8 atoms, 120 k-points, 960-point k-mesh for the density of states): 2.5 min on 16 vCPUs (AMD EPYC).", "Together these used 4.0 vCPU-hours."]}}